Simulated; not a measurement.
{"material": "amorphous Al₀.₉Sr₀.₁O₁.₄₅ on 4H-SiC", "family": "amorphous insulators on GaN and silicon carbide", "design": {"channel": "4H-SiC", "host": "Al", "guest": "Sr", "share": 0.1, "nitrogen": 0}, "what": "one periodic stack of amorphous Al₀.₉Sr₀.₁O₁.₄₅ and 4H-SiC(0001), with two interfaces", "formula": "Al42Sr5C120H24O80Si120", "method": "Quenched from the melt with the learned potential PET-MAD, and partly relaxed in r²SCAN with the channel's inner planes held. The barriers use this stack's line-up, HSE06 edges for the channel, and dielectric-dependent PBE0 edges for the vibrating glass. The channel is two mirrored halves, whose backs are capped with hydrogen and face each other across a gap.", "check_against_measurements": {"summary": "Barriers for holes were compared with 18 photoemission values from three groups, mostly of simple oxides on GaN. A change of insulator within one group's values was 0.63 eV off, against 1.03 eV for predicting no change, but among the metal oxides alone it was hardly better than predicting no change. Barriers for electrons failed the same check (1.6 eV off, no better than no change), and oxynitrides, the interface's own dipole and the other properties are unchecked.", "properties": {"barrier for holes": {"bar": "missed, with an error in a change of 0.63 eV, where 0.5 was allowed and predicting no change gives 1.03", "least_change_taken_as_resolved": "0.65 eV"}}, "failed": {"barrier for electrons": "an error in a change of 1.63 eV, against a bar of 0.50 and 1.60 for predicting no change"}}, "known_limit": "Against 12 measured cases on GaN and SiC, ten of this method's conduction edges were within about 0.8 eV, as often high as low. MgO's was about 3 eV too low, and that of an oxide of Al and Ti 1.5 eV too high. So a change in the barrier for electrons between insulators was no better than predicting none.", "caveats": ["By our own rule, a cell is partly crystallised if its cations' strongest Bragg peak is over half a perfect crystal's. Glassy ones have 0.15 to 0.4 of it, and some lie between.", "The hybrid's gaps of these glasses can miss those of real films by about 2 eV either way. Silica's is 9.9 eV against a measured 8.9 (Afanas'ev and Stesmans, 2000), and MgO's barriers on GaN are 2.3 eV for holes and 0.1 for electrons, against a measured 1.2 and 2.8 (Supardan and colleagues, 2019)."], "against_photoemission": "This very pair wasn't compared. In the check's Al₂O₃ on 4H-SiC, the insulator's conduction edge over the channel's valence edge is 0.82 eV below one group's measured value, and the barrier for holes is 0.71 eV above one group's measured value. This design may miss by another amount.", "quench_ps": 13.8, "partly_crystallised": false, "strongest_bragg_peak_of_the_cations": 0.28, "barriers_ev": {"electrons": 0.422, "holes": 3.599}, "r2scan_gap_at_one_k_point_ev": 2.703, "largest_force_left_ev_angstrom": 0.082, "structure_from_learned_potential": {"lattice_angstrom": [[9.228, 5.328, 0.0], [-9.228, 5.328, 0.0], [0.0, 0.0, 46.537]], "sites_fractional": [["Si", 0.9998, 0.5015, 0.5891], ["Si", 0.1631, 0.8329, 0.5896], ["Si", 0.9997, 0.0013, 0.5889], ["Si", 0.1672, 0.3362, 0.5891], ["Si", 0.3337, 0.6675, 0.5885], ["Si", 0.331, 0.1645, 0.5906], ["Si", 0.4998, 0.5033, 0.5899], ["Si", 0.6692, 0.843, 0.5891], ["Si", 0.4995, 0.003, 0.5891], ["Si", 0.6701, 0.3355, 0.5884], ["Si", 0.8319, 0.6688, 0.5896], ["Si", 0.8381, 0.1734, 0.5872], ["C", 0.1669, 0.6684, 0.576], ["C", 0.3318, 0.9997, 0.5761], ["C", 0.1677, 0.1683, 0.5763], ["C", 0.3343, 0.5014, 0.5752], ["C", 0.4996, 0.8367, 0.5756], ["C", 0.5, 0.3342, 0.5771], ["C", 0.6662, 0.6711, 0.5765], ["C", 0.8362, 0.0053, 0.5749], ["C", 0.6671, 0.168, 0.575], ["C", 0.8329, 0.5028, 0.5755], ["C", 0.9987, 0.8337, 0.5751], ["C", 0.0026, 0.3374, 0.5746], ["Si", 0.1665, 0.667, 0.5351], ["Si", 0.3327, 0.9998, 0.5351], ["Si", 0.167, 0.1668, 0.5353], ["Si", 0.3336, 0.5002, 0.5348], ["Si", 0.4998, 0.834, 0.5349], ["Si", 0.4997, 0.3334, 0.5355], ["Si", 0.6665, 0.6675, 0.5353], ["Si", 0.834, 0.0008, 0.5346], ["Si", 0.6665, 0.1667, 0.5345], ["Si", 0.8332, 0.5006, 0.5349], ["Si", 0.9997, 0.8332, 0.5349], ["Si", 0.0007, 0.3341, 0.5345], ["C", 0.1667, 0.5, 0.5214], ["C", 0.3333, 0.8333, 0.5214], ["C", 0.1667, 1.0, 0.5214], ["C", 0.3333, 0.3333, 0.5214], ["C", 0.5, 0.6667, 0.5214], ["C", 0.5, 0.1667, 0.5214], ["C", 0.6667, 0.5, 0.5214], ["C", 0.8333, 0.8333, 0.5214], ["C", 0.6667, 1.0, 0.5214], ["C", 0.8333, 0.3333, 0.5214], ["C", 0.0, 0.6667, 0.5214], ["C", 0.0, 0.1667, 0.5214], ["Si", 0.1667, 0.5, 0.4807], ["Si", 0.3333, 0.8333, 0.4807], ["Si", 0.1667, 1.0, 0.4807], ["Si", 0.3333, 0.3333, 0.4807], ["Si", 0.5, 0.6667, 0.4807], ["Si", 0.5, 0.1667, 0.4807], ["Si", 0.6667, 0.5, 0.4807], ["Si", 0.8333, 0.8333, 0.4807], ["Si", 0.6667, 1.0, 0.4807], ["Si", 0.8333, 0.3333, 0.4807], ["Si", 0.0, 0.6667, 0.4807], ["Si", 0.0, 0.1667, 0.4807], ["C", 0.1667, 0.6667, 0.4671], ["C", 0.3333, 0.0, 0.4671], ["C", 0.1667, 0.1667, 0.4671], ["C", 0.3333, 0.5, 0.4671], ["C", 0.5, 0.8333, 0.4671], ["C", 0.5, 0.3333, 0.4671], ["C", 0.6667, 0.6667, 0.4671], ["C", 0.8333, 0.0, 0.4671], ["C", 0.6667, 0.1667, 0.4671], ["C", 0.8333, 0.5, 0.4671], ["C", 0.0, 0.8333, 0.4671], ["C", 0.0, 0.3333, 0.4671], ["Si", 0.1667, 0.6667, 0.4265], ["Si", 0.3333, 0.0, 0.4265], ["Si", 0.1667, 0.1667, 0.4265], ["Si", 0.3333, 0.5, 0.4265], ["Si", 0.5, 0.8333, 0.4265], ["Si", 0.5, 0.3333, 0.4265], ["Si", 0.6667, 0.6667, 0.4265], ["Si", 0.8333, 0.0, 0.4265], ["Si", 0.6667, 0.1667, 0.4265], ["Si", 0.8333, 0.5, 0.4265], ["Si", 0.0, 0.8333, 0.4265], ["Si", 0.0, 0.3333, 0.4265], ["C", 1.0, 0.5, 0.4132], ["C", 0.1667, 0.8333, 0.4132], ["C", 0.0, 0.0, 0.4132], ["C", 0.1667, 0.3333, 0.4132], ["C", 0.3333, 0.6667, 0.4132], ["C", 0.3333, 0.1667, 0.4132], ["C", 0.5, 0.5, 0.4132], ["C", 0.6667, 0.8333, 0.4132], ["C", 0.5, 1.0, 0.4132], ["C", 0.6667, 0.3333, 0.4132], ["C", 0.8333, 0.6667, 0.4132], ["C", 0.8333, 0.1667, 0.4132], ["Si", 1.0, 0.5, 0.3725], ["Si", 0.1667, 0.8333, 0.3725], ["Si", 0.0, 0.0, 0.3725], ["Si", 0.1667, 0.3333, 0.3725], ["Si", 0.3333, 0.6667, 0.3725], ["Si", 0.3333, 0.1667, 0.3725], ["Si", 0.5, 0.5, 0.3725], ["Si", 0.6667, 0.8333, 0.3725], ["Si", 0.5, 1.0, 0.3725], ["Si", 0.6667, 0.3333, 0.3725], ["Si", 0.8333, 0.6667, 0.3725], ["Si", 0.8333, 0.1667, 0.3725], ["C", 0.1667, 0.6667, 0.3589], ["C", 0.3333, 0.0, 0.3589], ["C", 0.1667, 0.1667, 0.3589], ["C", 0.3333, 0.5, 0.3589], ["C", 0.5, 0.8333, 0.3589], ["C", 0.5, 0.3333, 0.3589], ["C", 0.6667, 0.6667, 0.3589], ["C", 0.8333, 0.0, 0.3589], ["C", 0.6667, 0.1667, 0.3589], ["C", 0.8333, 0.5, 0.3589], ["C", 0.0, 0.8333, 0.3589], ["C", 0.0, 0.3333, 0.3589], ["H", 0.1667, 0.6667, 0.3359], ["H", 0.3333, 0.0, 0.3359], ["H", 0.1667, 0.1667, 0.3359], ["H", 0.3333, 0.5, 0.3359], ["H", 0.5, 0.8333, 0.3359], ["H", 0.5, 0.3333, 0.3359], ["H", 0.6667, 0.6667, 0.3359], ["H", 0.8333, 0.0, 0.3359], ["H", 0.6667, 0.1667, 0.3359], ["H", 0.8333, 0.5, 0.3359], ["H", 0.0, 0.8333, 0.3359], ["H", 0.0, 0.3333, 0.3359], ["Si", 0.9981, 0.5078, 0.999], ["Si", 0.1668, 0.8382, 0.0001], ["Si", 0.9923, 0.9992, 0.998], ["Si", 0.1732, 0.336, 0.9991], ["Si", 0.3349, 0.6688, 0.0003], ["Si", 0.3334, 0.1726, 0.0014], ["Si", 0.5013, 0.503, 0.9999], ["Si", 0.6613, 0.8333, 0.0026], ["Si", 0.4992, 0.9997, 0.0009], ["Si", 0.6638, 0.3357, 0.9987], ["Si", 0.8341, 0.6701, 0.9991], ["Si", 0.8338, 0.1701, 0.9995], ["C", 0.1666, 0.6701, 0.0129], ["C", 0.335, 0.0047, 0.0137], ["C", 0.1624, 0.1655, 0.0128], ["C", 0.3342, 0.502, 0.0138], ["C", 0.4976, 0.8354, 0.0151], ["C", 0.4999, 0.3363, 0.014], ["C", 0.6672, 0.6689, 0.0133], ["C", 0.8307, 0.0023, 0.0138], ["C", 0.6664, 0.1689, 0.0125], ["C", 0.8307, 0.5014, 0.0132], ["C", 0.9995, 0.8372, 0.0129], ["C", 0.0028, 0.3386, 0.0112], ["Si", 0.1663, 0.667, 0.0538], ["Si", 0.3337, 0.0008, 0.0543], ["Si", 0.1654, 0.1661, 0.0538], ["Si", 0.3333, 0.5, 0.054], ["Si", 0.4994, 0.8338, 0.0549], ["Si", 0.5003, 0.334, 0.0542], ["Si", 0.6669, 0.6666, 0.054], ["Si", 0.8333, 0.0006, 0.0542], ["Si", 0.6667, 0.1671, 0.0537], ["Si", 0.8328, 0.5002, 0.0537], ["Si", 0.9998, 0.8342, 0.0536], ["Si", 0.0008, 0.3345, 0.0532], ["C", 0.1667, 0.5, 0.0675], ["C", 0.3333, 0.8333, 0.0675], ["C", 0.1667, 1.0, 0.0675], ["C", 0.3333, 0.3333, 0.0675], ["C", 0.5, 0.6667, 0.0675], ["C", 0.5, 0.1667, 0.0675], ["C", 0.6667, 0.5, 0.0675], ["C", 0.8333, 0.8333, 0.0675], ["C", 0.6667, 1.0, 0.0675], ["C", 0.8333, 0.3333, 0.0675], ["C", 0.0, 0.6667, 0.0675], ["C", 0.0, 0.1667, 0.0675], ["Si", 0.1667, 0.5, 0.1082], ["Si", 0.3333, 0.8333, 0.1082], ["Si", 0.1667, 1.0, 0.1082], ["Si", 0.3333, 0.3333, 0.1082], ["Si", 0.5, 0.6667, 0.1082], ["Si", 0.5, 0.1667, 0.1082], ["Si", 0.6667, 0.5, 0.1082], ["Si", 0.8333, 0.8333, 0.1082], ["Si", 0.6667, 1.0, 0.1082], ["Si", 0.8333, 0.3333, 0.1082], ["Si", 0.0, 0.6667, 0.1082], ["Si", 0.0, 0.1667, 0.1082], ["C", 0.1667, 0.6667, 0.1218], ["C", 0.3333, 0.0, 0.1218], ["C", 0.1667, 0.1667, 0.1218], ["C", 0.3333, 0.5, 0.1218], ["C", 0.5, 0.8333, 0.1218], ["C", 0.5, 0.3333, 0.1218], ["C", 0.6667, 0.6667, 0.1218], ["C", 0.8333, 0.0, 0.1218], ["C", 0.6667, 0.1667, 0.1218], ["C", 0.8333, 0.5, 0.1218], ["C", 0.0, 0.8333, 0.1218], ["C", 0.0, 0.3333, 0.1218], ["Si", 0.1667, 0.6667, 0.1623], ["Si", 0.3333, 0.0, 0.1623], ["Si", 0.1667, 0.1667, 0.1623], ["Si", 0.3333, 0.5, 0.1623], ["Si", 0.5, 0.8333, 0.1623], ["Si", 0.5, 0.3333, 0.1623], ["Si", 0.6667, 0.6667, 0.1623], ["Si", 0.8333, 0.0, 0.1623], ["Si", 0.6667, 0.1667, 0.1623], ["Si", 0.8333, 0.5, 0.1623], ["Si", 0.0, 0.8333, 0.1623], ["Si", 0.0, 0.3333, 0.1623], ["C", 1.0, 0.5, 0.1757], ["C", 0.1667, 0.8333, 0.1757], ["C", 0.0, 0.0, 0.1757], ["C", 0.1667, 0.3333, 0.1757], ["C", 0.3333, 0.6667, 0.1757], ["C", 0.3333, 0.1667, 0.1757], ["C", 0.5, 0.5, 0.1757], ["C", 0.6667, 0.8333, 0.1757], ["C", 0.5, 1.0, 0.1757], ["C", 0.6667, 0.3333, 0.1757], ["C", 0.8333, 0.6667, 0.1757], ["C", 0.8333, 0.1667, 0.1757], ["Si", 1.0, 0.5, 0.2164], ["Si", 0.1667, 0.8333, 0.2164], ["Si", 0.0, 0.0, 0.2164], ["Si", 0.1667, 0.3333, 0.2164], ["Si", 0.3333, 0.6667, 0.2164], ["Si", 0.3333, 0.1667, 0.2164], ["Si", 0.5, 0.5, 0.2164], ["Si", 0.6667, 0.8333, 0.2164], ["Si", 0.5, 1.0, 0.2164], ["Si", 0.6667, 0.3333, 0.2164], ["Si", 0.8333, 0.6667, 0.2164], ["Si", 0.8333, 0.1667, 0.2164], ["C", 0.1667, 0.6667, 0.23], ["C", 0.3333, 0.0, 0.23], ["C", 0.1667, 0.1667, 0.23], ["C", 0.3333, 0.5, 0.23], ["C", 0.5, 0.8333, 0.23], ["C", 0.5, 0.3333, 0.23], ["C", 0.6667, 0.6667, 0.23], ["C", 0.8333, 0.0, 0.23], ["C", 0.6667, 0.1667, 0.23], ["C", 0.8333, 0.5, 0.23], ["C", 0.0, 0.8333, 0.23], ["C", 0.0, 0.3333, 0.23], ["H", 0.1667, 0.6667, 0.253], ["H", 0.3333, 0.0, 0.253], ["H", 0.1667, 0.1667, 0.253], ["H", 0.3333, 0.5, 0.253], ["H", 0.5, 0.8333, 0.253], ["H", 0.5, 0.3333, 0.253], ["H", 0.6667, 0.6667, 0.253], ["H", 0.8333, 0.0, 0.253], ["H", 0.6667, 0.1667, 0.253], ["H", 0.8333, 0.5, 0.253], ["H", 0.0, 0.8333, 0.253], ["H", 0.0, 0.3333, 0.253], ["O", 0.1461, 0.8288, 0.6251], ["O", 0.6755, 0.8745, 0.6234], ["O", 0.4569, 0.3161, 0.9166], ["O", 0.0621, 0.7136, 0.9151], ["O", 0.7372, 0.7869, 0.7169], ["Sr", 0.3246, 0.8176, 0.6605], ["Al", 0.2575, 0.6497, 0.8055], ["Al", 0.4047, 0.8495, 0.8554], ["O", 0.6383, 0.3269, 0.7418], ["O", 0.8309, 0.2074, 0.7282], ["O", 0.8673, 0.3482, 0.7848], ["O", 0.5064, 0.1257, 0.8124], ["Al", 0.6984, 0.0939, 0.8964], ["Al", 0.3338, 0.0172, 0.9527], ["O", 0.2503, 0.9833, 0.6814], ["Sr", 0.0299, 0.3651, 0.9338], ["O", 0.8557, 0.5838, 0.813], ["Al", 0.8015, 0.3401, 0.7472], ["O", 0.169, 0.2407, 0.8702], ["O", 0.1563, 0.389, 0.7244], ["O", 0.1975, 0.3353, 0.964], ["O", 0.4933, 0.4837, 0.7125], ["O", 0.1392, 0.1706, 0.6709], ["Al", 0.3175, 0.5875, 0.8929], ["O", 0.8188, 0.028, 0.677], ["O", 0.4265, 0.6983, 0.8629], ["O", 0.1704, 0.3431, 0.6236], ["O", 0.3376, 0.175, 0.9653], ["O", 0.3185, 0.443, 0.9121], ["O", 0.2413, 0.8218, 0.8686], ["Al", 0.9767, 0.4885, 0.6929], ["Al", 0.8993, 0.2078, 0.7995], ["Al", 0.8161, 0.7547, 0.7457], ["Al", 0.0911, 0.676, 0.7408], ["O", 0.4138, 0.2078, 0.8641], ["Al", 0.7288, 0.0277, 0.644], ["O", 0.373, 0.3412, 0.7607], ["O", 0.1029, 0.6745, 0.6914], ["Al", 0.3653, 0.3379, 0.8837], ["O", 0.2952, 0.4802, 0.6733], ["O", 0.0148, 0.2006, 0.774], ["Al", 0.8548, 0.3516, 0.6453], ["O", 0.014, 0.0733, 0.723], ["Al", 0.8014, 0.991, 0.9503], ["Sr", 0.9774, 0.6127, 0.8674], ["O", 0.4794, 0.9825, 0.9641], ["Al", 0.4228, 0.8533, 0.7347], ["O", 0.6261, 0.2032, 0.9087], ["Al", 0.4184, 0.5912, 0.6459], ["O", 0.3628, 0.7498, 0.9144], ["O", 0.1276, 0.4846, 0.884], ["Al", 0.7248, 0.097, 0.6991], ["Al", 0.8057, 0.9012, 0.8082], ["O", 0.959, 0.994, 0.9631], ["Al", 0.5796, 0.7705, 0.7044], ["O", 0.477, 0.2534, 0.6706], ["Al", 0.4926, 0.8286, 0.9452], ["Sr", 0.1236, 0.0425, 0.7669], ["O", 0.7357, 0.0317, 0.8063], ["Al", 0.3318, 0.4937, 0.7122], ["O", 0.5092, 0.9317, 0.7654], ["O", 0.655, 0.3293, 0.9641], ["O", 0.6726, 0.9578, 0.9215], ["O", 0.8401, 0.1848, 0.6232], ["Al", 0.2388, 0.8143, 0.9061], ["O", 0.3396, 0.6661, 0.6237], ["O", 0.5393, 0.7226, 0.6691], ["Al", 0.9755, 0.0203, 0.6871], ["Al", 0.2911, 0.1452, 0.6636], ["O", 0.9948, 0.9866, 0.6238], ["Al", 0.5425, 0.9941, 0.7993], ["O", 0.8352, 0.161, 0.9638], ["O", 0.6753, 0.1459, 0.6658], ["O", 0.8209, 0.4447, 0.674], ["O", 0.5, 0.4944, 0.9652], ["O", 0.2682, 0.2191, 0.8145], ["Al", 0.4624, 0.1158, 0.8889], ["O", 0.9527, 0.4948, 0.7315], ["O", 0.9704, 0.9871, 0.8271], ["Al", 0.3609, 0.3685, 0.944], ["O", 0.666, 0.7163, 0.82], ["Al", 0.1059, 0.1581, 0.8354], ["O", 0.8829, 0.2068, 0.8892], ["O", 0.9927, 0.5223, 0.9637], ["O", 0.8382, 0.6781, 0.625], ["O", 0.0999, 0.5614, 0.8269], ["O", 0.498, 0.5115, 0.6253], ["Al", 0.4906, 0.6156, 0.8379], ["Al", 0.6999, 0.5809, 0.8009], ["Al", 0.0133, 0.228, 0.7364], ["O", 0.5345, 0.4183, 0.8105], ["O", 0.4632, 0.4819, 0.8613], ["O", 0.2526, 0.8399, 0.7313], ["O", 0.5063, 0.0174, 0.6251], ["Al", 0.3642, 0.3905, 0.7949], ["O", 0.9876, 0.4887, 0.6234], ["Al", 0.448, 0.236, 0.8263], ["O", 0.3582, 0.6828, 0.9661], ["Al", 0.5445, 0.4218, 0.7429], ["Sr", 0.6532, 0.5237, 0.6689], ["O", 0.8435, 0.6749, 0.9645], ["Al", 0.973, 0.5286, 0.7998], ["Al", 0.9908, 0.8333, 0.6388], ["O", 0.9742, 0.8563, 0.6767], ["O", 0.8004, 0.4972, 0.9149], ["O", 0.6489, 0.8428, 0.967], ["Al", 0.5454, 0.1815, 0.6456], ["O", 0.3326, 0.0016, 0.9152], ["O", 0.9933, 0.7766, 0.7345], ["Al", 0.6399, 0.3548, 0.9277], ["O", 0.3364, 0.1509, 0.6257], ["O", 0.6851, 0.5845, 0.7628], ["Al", 0.1069, 0.8401, 0.7002], ["O", 0.008, 0.2593, 0.8316], ["Al", 0.0412, 0.3095, 0.8688], ["Al", 0.1356, 0.3298, 0.66], ["O", 0.8636, 0.8634, 0.7762], ["O", 0.3553, 0.5463, 0.8076], ["O", 0.9907, 0.3509, 0.6721], ["O", 0.4017, 0.827, 0.8175], ["O", 0.5636, 0.9364, 0.7077], ["O", 0.6808, 0.3267, 0.6244], ["O", 0.1309, 0.6397, 0.7764], ["Al", 0.9272, 0.6163, 0.9404], ["O", 0.5401, 0.0123, 0.8719], ["O", 0.408, 0.6809, 0.7242], ["O", 0.1828, 0.8607, 0.9653]]}, "structure_after_r2scan": {"lattice_angstrom": [[9.228, 5.328, 0.0], [-9.228, 5.328, 0.0], [0.0, 0.0, 46.537]], "sites_fractional": [["Si", 0.0006, 0.5004, 0.5888], ["Si", 0.1635, 0.8319, 0.5892], ["Si", 0.9982, 0.9987, 0.5889], ["Si", 0.1667, 0.3335, 0.5889], ["Si", 0.3347, 0.6646, 0.5886], ["Si", 0.3286, 0.1625, 0.5906], ["Si", 0.4997, 0.4997, 0.5896], ["Si", 0.6677, 0.8406, 0.5891], ["Si", 0.4973, 0.0011, 0.5889], ["Si", 0.6701, 0.3322, 0.5886], ["Si", 0.831, 0.6657, 0.5893], ["Si", 0.8378, 0.1708, 0.5869], ["C", 0.1681, 0.6673, 0.5762], ["C", 0.3307, 0.9987, 0.5758], ["C", 0.1657, 0.1659, 0.576], ["C", 0.3341, 0.4988, 0.5752], ["C", 0.4986, 0.8347, 0.5757], ["C", 0.5001, 0.3314, 0.5773], ["C", 0.6657, 0.6692, 0.5765], ["C", 0.8352, 0.0028, 0.5749], ["C", 0.6669, 0.1656, 0.5751], ["C", 0.8326, 0.5003, 0.5755], ["C", 0.9982, 0.8319, 0.5751], ["C", 0.0021, 0.3356, 0.5745], ["Si", 0.167, 0.6668, 0.5351], ["Si", 0.3324, 0.9995, 0.5351], ["Si", 0.1665, 0.1663, 0.5352], ["Si", 0.3335, 0.4997, 0.5349], ["Si", 0.4995, 0.8336, 0.535], ["Si", 0.4998, 0.3328, 0.5355], ["Si", 0.6664, 0.6672, 0.5353], ["Si", 0.8339, 0.0004, 0.5346], ["Si", 0.6664, 0.1661, 0.5346], ["Si", 0.833, 0.5001, 0.5349], ["Si", 0.9997, 0.833, 0.5348], ["Si", 0.0007, 0.3337, 0.5345], ["C", 0.1667, 0.5, 0.5214], ["C", 0.3333, 0.8333, 0.5214], ["C", 0.1667, 1.0, 0.5214], ["C", 0.3333, 0.3333, 0.5214], ["C", 0.5, 0.6667, 0.5214], ["C", 0.5, 0.1667, 0.5214], ["C", 0.6667, 0.5, 0.5214], ["C", 0.8333, 0.8333, 0.5214], ["C", 0.6667, 1.0, 0.5214], ["C", 0.8333, 0.3333, 0.5214], ["C", 0.0, 0.6667, 0.5214], ["C", 0.0, 0.1667, 0.5214], ["Si", 0.1667, 0.5, 0.4807], ["Si", 0.3333, 0.8333, 0.4807], ["Si", 0.1667, 1.0, 0.4807], ["Si", 0.3333, 0.3333, 0.4807], ["Si", 0.5, 0.6667, 0.4807], ["Si", 0.5, 0.1667, 0.4807], ["Si", 0.6667, 0.5, 0.4807], ["Si", 0.8333, 0.8333, 0.4807], ["Si", 0.6667, 1.0, 0.4807], ["Si", 0.8333, 0.3333, 0.4807], ["Si", 0.0, 0.6667, 0.4807], ["Si", 0.0, 0.1667, 0.4807], ["C", 0.1667, 0.6667, 0.4671], ["C", 0.3333, 0.0, 0.4671], ["C", 0.1667, 0.1667, 0.4671], ["C", 0.3333, 0.5, 0.4671], ["C", 0.5, 0.8333, 0.4671], ["C", 0.5, 0.3333, 0.4671], ["C", 0.6667, 0.6667, 0.4671], ["C", 0.8333, 0.0, 0.4671], ["C", 0.6667, 0.1667, 0.4671], ["C", 0.8333, 0.5, 0.4671], ["C", 0.0, 0.8333, 0.4671], ["C", 0.0, 0.3333, 0.4671], ["Si", 0.1667, 0.6667, 0.4265], ["Si", 0.3333, 0.0, 0.4265], ["Si", 0.1667, 0.1667, 0.4265], ["Si", 0.3333, 0.5, 0.4265], ["Si", 0.5, 0.8333, 0.4265], ["Si", 0.5, 0.3333, 0.4265], ["Si", 0.6667, 0.6667, 0.4265], ["Si", 0.8333, 0.0, 0.4265], ["Si", 0.6667, 0.1667, 0.4265], ["Si", 0.8333, 0.5, 0.4265], ["Si", 0.0, 0.8333, 0.4265], ["Si", 0.0, 0.3333, 0.4265], ["C", 1.0, 0.5, 0.4132], ["C", 0.1667, 0.8333, 0.4132], ["C", 0.0, 0.0, 0.4132], ["C", 0.1667, 0.3333, 0.4132], ["C", 0.3333, 0.6667, 0.4132], ["C", 0.3333, 0.1667, 0.4132], ["C", 0.5, 0.5, 0.4132], ["C", 0.6667, 0.8333, 0.4132], ["C", 0.5, 1.0, 0.4132], ["C", 0.6667, 0.3333, 0.4132], ["C", 0.8333, 0.6667, 0.4132], ["C", 0.8333, 0.1667, 0.4132], ["Si", 1.0, 0.5, 0.3725], ["Si", 0.1667, 0.8333, 0.3725], ["Si", 0.0, 0.0, 0.3725], ["Si", 0.1667, 0.3333, 0.3725], ["Si", 0.3333, 0.6667, 0.3725], ["Si", 0.3333, 0.1667, 0.3725], ["Si", 0.5, 0.5, 0.3725], ["Si", 0.6667, 0.8333, 0.3725], ["Si", 0.5, 1.0, 0.3725], ["Si", 0.6667, 0.3333, 0.3725], ["Si", 0.8333, 0.6667, 0.3725], ["Si", 0.8333, 0.1667, 0.3725], ["C", 0.1667, 0.6667, 0.3589], ["C", 0.3333, 0.0, 0.3589], ["C", 0.1667, 0.1667, 0.3589], ["C", 0.3333, 0.5, 0.3589], ["C", 0.5, 0.8333, 0.3589], ["C", 0.5, 0.3333, 0.3589], ["C", 0.6667, 0.6667, 0.3589], ["C", 0.8333, 0.0, 0.3589], ["C", 0.6667, 0.1667, 0.3589], ["C", 0.8333, 0.5, 0.3589], ["C", 0.0, 0.8333, 0.3589], ["C", 0.0, 0.3333, 0.3589], ["H", 0.1667, 0.6667, 0.3359], ["H", 0.3333, 0.0, 0.3359], ["H", 0.1667, 0.1667, 0.3359], ["H", 0.3333, 0.5, 0.3359], ["H", 0.5, 0.8333, 0.3359], ["H", 0.5, 0.3333, 0.3359], ["H", 0.6667, 0.6667, 0.3359], ["H", 0.8333, 0.0, 0.3359], ["H", 0.6667, 0.1667, 0.3359], ["H", 0.8333, 0.5, 0.3359], ["H", 0.0, 0.8333, 0.3359], ["H", 0.0, 0.3333, 0.3359], ["Si", 0.9983, 0.5039, 0.9993], ["Si", 0.1661, 0.8347, 0.0001], ["Si", 0.9931, 0.9961, 0.9983], ["Si", 0.1737, 0.3329, 0.999], ["Si", 0.3345, 0.6657, 0.0004], ["Si", 0.3331, 0.1691, 0.0014], ["Si", 0.5012, 0.4998, 0.9998], ["Si", 0.6613, 0.8296, 0.003], ["Si", 0.4997, 0.9965, 0.001], ["Si", 0.6641, 0.332, 0.9989], ["Si", 0.8344, 0.6667, 0.9988], ["Si", 0.8334, 0.1665, 0.9996], ["C", 0.1665, 0.6674, 0.013], ["C", 0.335, 0.0018, 0.0135], ["C", 0.1628, 0.1627, 0.0128], ["C", 0.3342, 0.4994, 0.0137], ["C", 0.4977, 0.8325, 0.0152], ["C", 0.4999, 0.3332, 0.0139], ["C", 0.6675, 0.6657, 0.0132], ["C", 0.8308, 0.9992, 0.0139], ["C", 0.6665, 0.1659, 0.0126], ["C", 0.8308, 0.4984, 0.0131], ["C", 0.9992, 0.8339, 0.0129], ["C", 0.0029, 0.3353, 0.0111], ["Si", 0.1663, 0.6665, 0.0538], ["Si", 0.3338, 0.0005, 0.0543], ["Si", 0.1655, 0.1655, 0.0538], ["Si", 0.3333, 0.4996, 0.054], ["Si", 0.4994, 0.8333, 0.0549], ["Si", 0.5002, 0.3335, 0.0541], ["Si", 0.6669, 0.6659, 0.054], ["Si", 0.8332, 0.0, 0.0542], ["Si", 0.6666, 0.1664, 0.0538], ["Si", 0.8326, 0.4997, 0.0537], ["Si", 0.9997, 0.8335, 0.0536], ["Si", 0.0009, 0.334, 0.0532], ["C", 0.1667, 0.5, 0.0675], ["C", 0.3333, 0.8333, 0.0675], ["C", 0.1667, 1.0, 0.0675], ["C", 0.3333, 0.3333, 0.0675], ["C", 0.5, 0.6667, 0.0675], ["C", 0.5, 0.1667, 0.0675], ["C", 0.6667, 0.5, 0.0675], ["C", 0.8333, 0.8333, 0.0675], ["C", 0.6667, 1.0, 0.0675], ["C", 0.8333, 0.3333, 0.0675], ["C", 0.0, 0.6667, 0.0675], ["C", 0.0, 0.1667, 0.0675], ["Si", 0.1667, 0.5, 0.1082], ["Si", 0.3333, 0.8333, 0.1082], ["Si", 0.1667, 1.0, 0.1082], ["Si", 0.3333, 0.3333, 0.1082], ["Si", 0.5, 0.6667, 0.1082], ["Si", 0.5, 0.1667, 0.1082], ["Si", 0.6667, 0.5, 0.1082], ["Si", 0.8333, 0.8333, 0.1082], ["Si", 0.6667, 1.0, 0.1082], ["Si", 0.8333, 0.3333, 0.1082], ["Si", 0.0, 0.6667, 0.1082], ["Si", 0.0, 0.1667, 0.1082], ["C", 0.1667, 0.6667, 0.1218], ["C", 0.3333, 0.0, 0.1218], ["C", 0.1667, 0.1667, 0.1218], ["C", 0.3333, 0.5, 0.1218], ["C", 0.5, 0.8333, 0.1218], ["C", 0.5, 0.3333, 0.1218], ["C", 0.6667, 0.6667, 0.1218], ["C", 0.8333, 0.0, 0.1218], ["C", 0.6667, 0.1667, 0.1218], ["C", 0.8333, 0.5, 0.1218], ["C", 0.0, 0.8333, 0.1218], ["C", 0.0, 0.3333, 0.1218], ["Si", 0.1667, 0.6667, 0.1623], ["Si", 0.3333, 0.0, 0.1623], ["Si", 0.1667, 0.1667, 0.1623], ["Si", 0.3333, 0.5, 0.1623], ["Si", 0.5, 0.8333, 0.1623], ["Si", 0.5, 0.3333, 0.1623], ["Si", 0.6667, 0.6667, 0.1623], ["Si", 0.8333, 0.0, 0.1623], ["Si", 0.6667, 0.1667, 0.1623], ["Si", 0.8333, 0.5, 0.1623], ["Si", 0.0, 0.8333, 0.1623], ["Si", 0.0, 0.3333, 0.1623], ["C", 1.0, 0.5, 0.1757], ["C", 0.1667, 0.8333, 0.1757], ["C", 0.0, 0.0, 0.1757], ["C", 0.1667, 0.3333, 0.1757], ["C", 0.3333, 0.6667, 0.1757], ["C", 0.3333, 0.1667, 0.1757], ["C", 0.5, 0.5, 0.1757], ["C", 0.6667, 0.8333, 0.1757], ["C", 0.5, 1.0, 0.1757], ["C", 0.6667, 0.3333, 0.1757], ["C", 0.8333, 0.6667, 0.1757], ["C", 0.8333, 0.1667, 0.1757], ["Si", 1.0, 0.5, 0.2164], ["Si", 0.1667, 0.8333, 0.2164], ["Si", 0.0, 0.0, 0.2164], ["Si", 0.1667, 0.3333, 0.2164], ["Si", 0.3333, 0.6667, 0.2164], ["Si", 0.3333, 0.1667, 0.2164], ["Si", 0.5, 0.5, 0.2164], ["Si", 0.6667, 0.8333, 0.2164], ["Si", 0.5, 1.0, 0.2164], ["Si", 0.6667, 0.3333, 0.2164], ["Si", 0.8333, 0.6667, 0.2164], ["Si", 0.8333, 0.1667, 0.2164], ["C", 0.1667, 0.6667, 0.23], ["C", 0.3333, 0.0, 0.23], ["C", 0.1667, 0.1667, 0.23], ["C", 0.3333, 0.5, 0.23], ["C", 0.5, 0.8333, 0.23], ["C", 0.5, 0.3333, 0.23], ["C", 0.6667, 0.6667, 0.23], ["C", 0.8333, 0.0, 0.23], ["C", 0.6667, 0.1667, 0.23], ["C", 0.8333, 0.5, 0.23], ["C", 0.0, 0.8333, 0.23], ["C", 0.0, 0.3333, 0.23], ["H", 0.1667, 0.6667, 0.253], ["H", 0.3333, 0.0, 0.253], ["H", 0.1667, 0.1667, 0.253], ["H", 0.3333, 0.5, 0.253], ["H", 0.5, 0.8333, 0.253], ["H", 0.5, 0.3333, 0.253], ["H", 0.6667, 0.6667, 0.253], ["H", 0.8333, 0.0, 0.253], ["H", 0.6667, 0.1667, 0.253], ["H", 0.8333, 0.5, 0.253], ["H", 0.0, 0.8333, 0.253], ["H", 0.0, 0.3333, 0.253], ["O", 0.1457, 0.8272, 0.6248], ["O", 0.6733, 0.8714, 0.6235], ["O", 0.4617, 0.3018, 0.917], ["O", 0.0655, 0.7007, 0.9151], ["O", 0.745, 0.7684, 0.7179], ["Sr", 0.3244, 0.8142, 0.6587], ["Al", 0.2654, 0.6298, 0.8062], ["Al", 0.4113, 0.8305, 0.8562], ["O", 0.6488, 0.3079, 0.7415], ["O", 0.8441, 0.1925, 0.7283], ["O", 0.8779, 0.3293, 0.7848], ["O", 0.514, 0.1051, 0.8137], ["Al", 0.7052, 0.082, 0.8963], ["Al", 0.3337, 0.0102, 0.9526], ["O", 0.2506, 0.9742, 0.6825], ["Sr", 0.0286, 0.3566, 0.9344], ["O", 0.8624, 0.562, 0.8132], ["Al", 0.8133, 0.324, 0.7472], ["O", 0.1759, 0.224, 0.8709], ["O", 0.1683, 0.3724, 0.7255], ["O", 0.1984, 0.3296, 0.9639], ["O", 0.4985, 0.4621, 0.7131], ["O", 0.1475, 0.1644, 0.6712], ["Al", 0.3232, 0.5737, 0.8939], ["O", 0.8357, 0.0212, 0.6778], ["O", 0.4334, 0.6791, 0.8636], ["O", 0.1702, 0.3388, 0.6234], ["O", 0.3362, 0.169, 0.9649], ["O", 0.3264, 0.4296, 0.9121], ["O", 0.2468, 0.8028, 0.8688], ["Al", 0.9801, 0.4783, 0.6925], ["Al", 0.9083, 0.1878, 0.7999], ["Al", 0.823, 0.7356, 0.7465], ["Al", 0.0998, 0.6618, 0.7418], ["O", 0.4189, 0.1896, 0.8645], ["Al", 0.754, 0.0233, 0.6445], ["O", 0.3819, 0.3143, 0.7617], ["O", 0.103, 0.6629, 0.6891], ["Al", 0.3717, 0.322, 0.8844], ["O", 0.3031, 0.4709, 0.6735], ["O", 0.0239, 0.1801, 0.7746], ["Al", 0.8664, 0.3497, 0.6444], ["O", 0.0276, 0.0578, 0.7237], ["Al", 0.8027, 0.9841, 0.951], ["Sr", 0.9806, 0.5923, 0.8682], ["O", 0.4795, 0.9768, 0.9641], ["Al", 0.4319, 0.835, 0.735], ["O", 0.6331, 0.192, 0.9082], ["Al", 0.4241, 0.5849, 0.646], ["O", 0.369, 0.7387, 0.9143], ["O", 0.134, 0.4697, 0.8846], ["Al", 0.734, 0.0817, 0.6996], ["Al", 0.8139, 0.8804, 0.809], ["O", 0.961, 0.9893, 0.9633], ["Al", 0.5898, 0.7544, 0.7049], ["O", 0.4825, 0.2374, 0.6701], ["Al", 0.4947, 0.8214, 0.9458], ["Sr", 0.1358, 0.024, 0.7672], ["O", 0.7439, 0.0117, 0.8066], ["Al", 0.341, 0.4775, 0.7121], ["O", 0.5124, 0.9142, 0.7661], ["O", 0.6558, 0.3216, 0.9643], ["O", 0.6777, 0.9482, 0.9217], ["O", 0.8458, 0.1821, 0.6232], ["Al", 0.2427, 0.8008, 0.9063], ["O", 0.3451, 0.6609, 0.6241], ["O", 0.5533, 0.7049, 0.6696], ["Al", 0.9909, 0.0127, 0.6877], ["Al", 0.2966, 0.1349, 0.6631], ["O", 0.9853, 0.9792, 0.624], ["Al", 0.5505, 0.9743, 0.8001], ["O", 0.8345, 0.1543, 0.9639], ["O", 0.6791, 0.1225, 0.6662], ["O", 0.8206, 0.4269, 0.6742], ["O", 0.4999, 0.4893, 0.9652], ["O", 0.2746, 0.1982, 0.8153], ["Al", 0.4681, 0.0992, 0.8892], ["O", 0.9622, 0.4822, 0.7314], ["O", 0.9766, 0.9668, 0.8284], ["Al", 0.3632, 0.3553, 0.9447], ["O", 0.6726, 0.6955, 0.8204], ["Al", 0.1128, 0.1381, 0.8365], ["O", 0.889, 0.1947, 0.8889], ["O", 0.9937, 0.5159, 0.964], ["O", 0.8375, 0.6723, 0.6248], ["O", 0.1076, 0.5405, 0.8275], ["O", 0.4992, 0.5043, 0.6249], ["Al", 0.4976, 0.5961, 0.8385], ["Al", 0.7065, 0.5599, 0.8013], ["Al", 0.0258, 0.2116, 0.7372], ["O", 0.5419, 0.397, 0.8108], ["O", 0.4712, 0.4612, 0.8612], ["O", 0.2608, 0.8171, 0.7307], ["O", 0.496, 0.0144, 0.6245], ["Al", 0.3713, 0.369, 0.7954], ["O", 0.9926, 0.4901, 0.6232], ["Al", 0.4545, 0.2161, 0.8269], ["O", 0.357, 0.6789, 0.9662], ["Al", 0.551, 0.399, 0.7431], ["Sr", 0.6559, 0.5121, 0.6675], ["O", 0.8445, 0.6689, 0.9642], ["Al", 0.9817, 0.5091, 0.8004], ["Al", 0.9891, 0.8279, 0.6383], ["O", 0.9771, 0.8453, 0.6764], ["O", 0.8049, 0.4855, 0.9152], ["O", 0.6492, 0.8368, 0.9674], ["Al", 0.5623, 0.1727, 0.6468], ["O", 0.336, 0.9883, 0.9152], ["O", 0.0018, 0.7611, 0.7349], ["Al", 0.6438, 0.3421, 0.9277], ["O", 0.3222, 0.1475, 0.6253], ["O", 0.692, 0.5637, 0.7632], ["Al", 0.107, 0.8241, 0.6997], ["O", 0.0152, 0.2396, 0.8321], ["Al", 0.05, 0.2944, 0.8692], ["Al", 0.1435, 0.3224, 0.6598], ["O", 0.8727, 0.8431, 0.7771], ["O", 0.3627, 0.526, 0.808], ["O", 0.9992, 0.3452, 0.6715], ["O", 0.4101, 0.8065, 0.8183], ["O", 0.5767, 0.9204, 0.7089], ["O", 0.6869, 0.32, 0.6247], ["O", 0.1389, 0.6238, 0.7773], ["Al", 0.9293, 0.6086, 0.9407], ["O", 0.5457, 0.9957, 0.8723], ["O", 0.4187, 0.6639, 0.7245], ["O", 0.1813, 0.8567, 0.9653]]}, "definitions": "The barrier for holes is the channel's valence edge less the insulator's, and that for electrons is the insulator's conduction edge less the channel's. By our own rule, the glass's valence edge passes over one filled level for every 20 anions, which in oxides usually puts it 0.2 to 0.7 eV under the highest, and with nitrogen can put it further. Its conduction edge passes over up to as many empty levels that are spread over fewer than ten atoms.", "run_times": ["r²SCAN and HSE06 on the channel's crystal (8 atoms): 8 s on 16 vCPUs (Intel Xeon).", "melt, quench and vibrations of the glass with PET-MAD, 6 runs (120 atoms): 1,367 to 4,129 s each on 4 vCPUs (AMD EPYC, Intel Xeon).", "r²SCAN relaxation of the glass in the DFT code, 6 runs (120 atoms): 89 to 369 s each on 16 vCPUs (AMD EPYC, Intel Xeon).", "levels of the glass in the DFT code, once with HSE06 and twice with dielectric-dependent PBE0, 6 runs (120 atoms): 145 to 418 s each on 16 vCPUs (AMD EPYC, Intel Xeon).", "melt and quench of the insulator on the channel with PET-MAD, 10 runs (295 atoms): 762 to 1,930 s each on 16 vCPUs (AMD EPYC, Intel Xeon).", "r²SCAN relaxation of the stack in the DFT code, 10 runs (391 atoms): 172 to 510 s each on 16 vCPUs (AMD EPYC, Intel Xeon)."]}